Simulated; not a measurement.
{"formula": "Hf(AsO4)F", "space_group": "C2/m", "property": "phonon spectrum", "method": {"name": "harmonic phonons by finite displacements in r²SCAN", "program": "The DFT code for the forces and phonopy 4.13 for the interpolation, with our own scripts for the force constants and sums", "known_error": "In our tests of r²SCAN on insulators without moments, the highest optical frequency at Γ, without any longitudinal shift, was typically 1.3% from the measured one (91 crystals) and the entropy at 298 K 1.2% (62), with nine in ten within about 6 and 4%, but one soft polar mode was 30% too low."}, "notes": ["The force constants are from frozen waves at 6 distinct wavevectors, on a superlattice that is at least 11 Å across.", "The LO–TO splitting is from Born charges and ε∞ found by perturbation theory with r²SCAN.", "The optical frequencies at Γ are without the shift of the longitudinal modes.", "The sums over the modes are given whether or not the crystal survives to each temperature, and leave out anharmonicity and thermal expansion.", "An instability between the calculated wavevectors could be missed, as could a weak one to a uniform strain.", "The Debye temperature is that of a Debye spectrum with the same mean frequency, and can lie far from the usual one, which rests on the sound waves.", "The dispersion's lines are in the reciprocal axes of the conventional cell, and run from Γ up to the wave that doubles the primitive cell. A point with * is interpolated, which is least sure for the lowest branches, and can make a real mode imaginary. At ζ = 0 the longitudinal modes have their shift for that direction.", "Wavevectors q are in the reciprocal axes of the conventional cell.", "The values leave out spin–orbit coupling.", "The remaining notes are on the crystal's structure and ground state.", "The gap in r²SCAN is typically 20 to 30% too narrow, by our tests."], "structure": {"cell": {"a": 8.796, "b": 6.658, "c": 6.416, "beta": 107.49}, "sites": [["Hf", "4i", 0.2153, 0, 0.1179], ["As", "4i", 0.3503, 0, 0.7064], ["O", "4i", 0.2308, 0, 0.4533], ["O", "4i", 0.4565, 0, 0.2644], ["O", "8j", 0.1962, 0.3142, 0.1401], ["F", "4i", 0.0239, 0, 0.8335]], "relaxed_in": "r²SCAN", "starting_structure": "a calculated one from the Alexandria database"}, "values": {"has_imaginary_modes": false, "highest_frequency_cm-1": 1056, "optical_frequencies_at_gamma_cm-1": [91, 100, 109, 118, 134, 164, 177, 178, 179, 192, 198, 200, 231, 270, 293, 294, 295, 310, 314, 329, 329, 333, 376, 408, 412, 414, 428, 435, 506, 511, 516, 743, 818, 859, 897, 911, 934, 965, 970], "highest_longitudinal_frequency_at_gamma_cm-1": 1056, "frequencies_at_zone_boundary_cm-1": {"q = (0, 0, 1/2)": [47, 66, 85, 97, 115, 116, 128, 137, 139, 159, 172, 191, 192, 215, 216, 247, 261, 276, 288, 294, 296, 304, 338, 365, 381, 387, 389, 391, 426, 436, 441, 505, 511, 570, 744, 817, 862, 898, 908, 953, 968, 1032], "q = (1, 0, 0)": [57, 67, 87, 99, 115, 128, 132, 146, 164, 190, 196, 200, 204, 209, 216, 225, 264, 281, 282, 292, 302, 322, 328, 337, 360, 361, 409, 413, 420, 448, 451, 503, 507, 513, 743, 820, 905, 910, 913, 944, 961, 1007], "q = (1/2, 1/2, 0)": [71, 79, 102, 110, 126, 130, 145, 146, 153, 155, 178, 197, 214, 230, 234, 242, 263, 274, 276, 292, 300, 311, 322, 338, 376, 378, 398, 404, 426, 435, 465, 506, 510, 519, 816, 852, 882, 889, 910, 935, 958, 1010], "q = (1/2, 1/2, 1/2)": [75, 99, 101, 112, 132, 137, 144, 147, 160, 164, 170, 174, 222, 224, 248, 249, 264, 272, 285, 290, 291, 303, 339, 350, 358, 369, 384, 405, 440, 440, 453, 505, 510, 518, 808, 819, 875, 907, 913, 949, 978, 989], "q = (1, 0, 1/2)": [89, 90, 94, 106, 125, 141, 143, 157, 167, 175, 187, 196, 209, 218, 229, 234, 264, 272, 278, 286, 288, 299, 333, 349, 370, 382, 383, 406, 436, 446, 453, 504, 505, 512, 744, 819, 869, 908, 941, 944, 974, 1002]}, "dispersion_cm-1": {"(ζ, 0, 0)": {"ζ = 0": [0, 0, 0, 91, 100, 109, 118, 134, 164, 178, 178, 179, 192, 198, 231, 262, 273, 293, 295, 295, 314, 328, 329, 332, 333, 376, 412, 414, 428, 431, 474, 506, 516, 519, 743, 818, 889, 897, 911, 935, 965, 1047], "ζ = 1/2*": [47, 62, 94, 104, 116, 120, 132, 132, 161, 170, 174, 190, 196, 205, 229, 243, 266, 283, 289, 291, 300, 307, 329, 344, 363, 379, 399, 417, 421, 437, 475, 502, 512, 515, 743, 818, 897, 905, 912, 940, 961, 1030], "ζ = 1": [57, 67, 87, 99, 115, 128, 132, 146, 164, 190, 196, 200, 204, 209, 216, 225, 264, 281, 282, 292, 302, 322, 328, 337, 360, 361, 409, 413, 420, 448, 451, 503, 507, 513, 743, 820, 905, 910, 913, 944, 961, 1007]}, "(0, ζ, 0)": {"ζ = 0": [0, 0, 0, 91, 100, 109, 118, 134, 164, 177, 178, 180, 192, 200, 231, 263, 270, 295, 295, 297, 310, 314, 329, 329, 359, 407, 408, 412, 414, 428, 435, 506, 511, 516, 818, 859, 884, 897, 911, 934, 965, 970], "ζ = 1/2*": [45, 59, 89, 122, 123, 124, 139, 151, 158, 171, 171, 203, 214, 223, 229, 245, 271, 273, 279, 296, 296, 321, 331, 333, 352, 373, 411, 417, 417, 439, 452, 507, 513, 516, 810, 869, 880, 905, 909, 935, 961, 983], "ζ = 1": [57, 67, 87, 99, 115, 128, 132, 146, 164, 190, 196, 200, 204, 209, 216, 225, 264, 281, 282, 292, 302, 322, 328, 337, 360, 361, 409, 413, 420, 448, 451, 503, 507, 513, 743, 820, 905, 910, 913, 944, 961, 1007]}, "(0, 0, ζ)": {"ζ = 0": [0, 0, 0, 91, 100, 109, 118, 134, 164, 178, 179, 192, 198, 200, 230, 231, 274, 293, 295, 295, 313, 314, 329, 333, 365, 376, 409, 412, 414, 428, 440, 506, 516, 578, 743, 818, 865, 897, 911, 951, 965, 1034], "ζ = 1/4*": [30, 43, 83, 87, 106, 109, 116, 130, 160, 168, 172, 191, 206, 208, 211, 246, 263, 288, 288, 299, 302, 305, 337, 352, 369, 376, 398, 407, 425, 428, 442, 507, 512, 574, 744, 817, 863, 898, 909, 952, 966, 1033], "ζ = 1/2": [47, 66, 85, 97, 115, 116, 128, 137, 139, 159, 172, 191, 192, 215, 216, 247, 261, 276, 288, 294, 296, 304, 338, 365, 381, 387, 389, 391, 426, 436, 441, 505, 511, 570, 744, 817, 862, 898, 908, 953, 968, 1032]}}, "density_of_states": {"bin_width_cm-1": 100, "percent_of_modes": [7, 22, 21, 15, 10, 7, 0, 2, 6, 10, 1]}, "mean_frequency_cm-1": 393, "mean_frequency_by_element_cm-1": {"Hf": 160, "As": 353, "O": 479, "F": 318}, "debye_temperature_of_the_mean_frequency_K": 753, "widest_gap_cm-1": 164, "branch_groups": [{"branches": 31, "range_cm-1": [0, 477], "kinetic_energy_percent": {"O": 50, "Hf": 19, "F": 16, "As": 16}}, {"branches": 3, "range_cm-1": [500, 578], "kinetic_energy_percent": {"O": 50, "F": 36, "As": 12}}, {"branches": 8, "range_cm-1": [742, 1056], "kinetic_energy_percent": {"O": 89, "As": 10}}], "zero_point_energy_meV_per_atom": 73.0, "vibrational_free_energy_meV_per_atom": {"50 K": 73, "100 K": 71, "200 K": 62, "298 K": 45, "600 K": -40, "1000 K": -208}, "vibrational_entropy_J_per_K_mol_atoms": {"50 K": 1.3, "100 K": 4.9, "200 K": 12.9, "298 K": 19.5, "600 K": 34.0, "1000 K": 46.0}, "isochoric_heat_capacity_J_per_K_mol_atoms": {"50 K": 2.9, "100 K": 8.1, "200 K": 14.9, "298 K": 18.4, "600 K": 22.6, "1000 K": 24.0}, "isochoric_specific_heat_at_298_K_J_per_g_K": 0.382, "mean_on_site_force_constant_N_per_m": {"Hf": 369, "As": 819, "O": 299, "F": 138}, "rms_displacement_along_one_axis_at_298_K_Å": {"Hf": 0.063, "As": 0.061, "O": 0.094, "F": 0.102}, "rms_displacement_along_one_axis_at_0_K_Å": {"Hf": 0.028, "As": 0.032, "O": 0.059, "F": 0.061}, "rms_displacement_by_axis_at_298_K_Å": {"Hf": {"a": 0.062, "b": 0.059, "c": 0.067}, "As": {"a": 0.06, "b": 0.066, "c": 0.057}, "O": {"a": 0.088, "b": 0.107, "c": 0.083}, "F": {"a": 0.078, "b": 0.138, "c": 0.082}}}, "ground_state": {"method": "r²SCAN", "program": "dft", "energy_above_hull_meV_per_atom": 0, "magnetic_order": "none"}, "notes_on_the_results": {"notes": ["The zone's boundary is listed only where a wave doubles the cell. The softest mode there has 49% of its kinetic energy on Hf, 26% on O and 22% on As, and moves the atoms mostly along b. O moves furthest."]}, "run_times": {"this_property": ["r²SCAN single point, 27 runs (14 atoms, 4×4×4 k-mesh): 12 to 18 s each on 4 vCPUs (AMD EPYC), summing to 7.3 min.", "r²SCAN single point, 81 runs (28 atoms, 32 k-points): 9 to 16 s each on 16 vCPUs (AMD EPYC), summing to 17 min.", "r²SCAN DFPT permittivity and Born charges with their ground state (14 atoms, 48 k-points, further k-points of its own for the field's response): 14 s on 16 vCPUs (AMD EPYC).", "phonopy, phonon spectrum and thermal properties from given force constants (14 atoms): 6 s on 4 vCPUs (AMD EPYC).", "phonopy, phonon density of states from given force constants (14 atoms): 3 s on 4 vCPUs (AMD EPYC).", "phonopy, phonon dispersion from given force constants (14 atoms): 2 s on 4 vCPUs (AMD EPYC).", "Together these used 5.1 vCPU-hours."]}}